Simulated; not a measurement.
{"material": "amorphous Ta₃₇La₃₆Hf₂₇ oxide", "nominal_atomic_percent": {"Hf": 8.99, "La": 11.98, "O": 66.72, "Ta": 12.31}, "how_its_cells_were_made": "The learned potential PET-MAD-S 1.6 cooled 6 melts of about 99 atoms (starting temperature 4400 to 4500 K) at 97 to 99 K/ps, with its pressure corrected to DFT's, to 45% of their starting temperature, and then to 300 K in a few ps. VASP, in r²SCAN+rVV10 without spin, then relaxed each glass's atoms and volume at 0 K. Springs kept the hot anions from pairing. So fast a quench leaves more disorder than a real glass has, and the composition may really crystallise or unmix.", "cells": 6, "density": {"method": "The volume that VASP's r²SCAN+rVV10 gave after the learned potential's quench.", "known_error": "It was 4% from the measured density (root mean square) in 45 oxide glasses and dense films.", "g_per_cm3": 7.74}, "thermal_conductivity": {"method": "Calculated by the harmonic theory of Allen and Feldman, in r²SCAN+rVV10 without spin, by our plane-wave PAW DFT code. That relaxed each cell's atoms again at its volume, to 0.003 eV/Å, and found its force constants by perturbation theory, at 500 eV and Γ. They were interpolated to 4×4×4 wavevectors, with the long-ranged forces of the Born charges. A mode's diffusivity sums its couplings to the others by the heat flux, and we gave that sum's delta function a Gaussian's standard deviation of 1 to 1.1 meV, which is four spacings of the lower half of the modes. The modes have Bose–Einstein statistics, and the structure is frozen at every temperature. Anharmonicity, the long free paths of sound waves, any electrons' heat and a film's interfaces are left out.", "known_error": "It usually reads low, and it failed its check on films. For about 55 bulk oxide glasses at room temperature, it gave a median 0.8 of the measured value, and 0.65 to 1.1 for eight in ten. About a quarter of those were measured as diffusivities, which we multiplied by our own heat capacities. For 19 oxide and nitride films the median was 0.8 too, but that range was 0.5 to 1.6, and it predicted the changes between one laboratory's films no better than assuming none. In–Zn and In–Ga–Zn oxides read 0.45 to 0.75, and no oxide of Hf or Zr could be checked. Other temperatures are nearly unchecked, and the cold values can be much lower still, as Si₃N₄'s was at 100 K.", "numerical_tests": "In tests on three to fourteen oxide cells each, other k-points, a higher cutoff or HSE06 moved the value at 300 K by under 2%. Twice the atoms moved Al₂O₃'s by 2%, and SiO₂'s by −1 ± 8%. VASP's force constants, with our own sum, agreed within 3% in two cells.", "at_300_k_w_per_m_k": 0.711, "its_standard_error_over_the_cells": 0.008, "by_cell_at_300_k_w_per_m_k": {"1": 0.731, "2": 0.677, "3": 0.718, "4": 0.712, "5": 0.725, "6": 0.702}, "thermal_diffusivity_at_300_k_mm2_per_s": 0.312, "by_temperature_w_per_m_k": {"100 K": 0.377, "150 K": 0.504, "200 K": 0.597, "250 K": 0.664, "300 K": 0.711, "400 K": 0.77, "500 K": 0.803, "600 K": 0.823}}, "minimum_thermal_conductivity": {"method": "Cahill and Pohl's formula, for comparison, with the speeds of sound from Voigt's averages of VASP's r²SCAN+rVV10 elastic constants. For those a learned potential proposed how the ions follow a strain.", "known_error": "For about 75 oxides and nitrides, the value at 300 K was a median 1.0 times the measured one, and 0.7 to 1.6 for eight in ten. Such cells' Young's moduli average about a fifth under the measured ones, so the speeds are probably a tenth low.", "longitudinal_and_transverse_speeds_km_per_s": [4.27, 2.22], "at_300_k_w_per_m_k": 0.77, "at_high_temperature_w_per_m_k": 0.83}, "thermodynamics": {"method": "Our harmonic sums over the same r²SCAN+rVV10 modes of our DFT code, at constant volume.", "known_error": "They weren't checked against measurements. They leave out anharmonicity, expansion, the glass transition and the configurational entropy.", "heat_capacity_j_per_g_k": {"100 K": 0.135, "150 K": 0.194, "200 K": 0.238, "250 K": 0.27, "300 K": 0.294, "400 K": 0.325, "500 K": 0.342, "600 K": 0.352}, "vibrational_entropy_at_300_k_j_per_k_and_mole_of_atoms": 22.2, "zero_point_energy_mev_per_atom": 64.1}, "vibrations": {"method": "Our sums over the same harmonic r²SCAN+rVV10 modes and Allen–Feldman diffusivities of our DFT code, with the cells pooled. A participation ratio is 1 where all atoms share a mode's energy equally.", "known_error": "They weren't checked against measurements. In four cells of various glasses, VASP's wavenumbers agreed within about 5 cm⁻¹ (root mean square). So small a cell describes the lowest band poorly, and overstates a localised mode's participation ratio.", "columns": ["per cent of the modes", "their mean diffusivity in mm²/s", "per cent of the conductivity at 300 K", "their mean participation ratio at Γ", "per cent of the infrared intensity at Γ, by the Born charges of every cell"], "by_wavenumber_per_cm": {"0 to 50": [2.9, 0.659, 7.9, 0.19, 0.2], "50 to 100": [10.1, 0.432, 17.8, 0.26, 1.2], "100 to 150": [10.9, 0.352, 15.4, 0.29, 2.7], "150 to 200": [9.7, 0.278, 10.5, 0.35, 4.6], "200 to 250": [8.1, 0.23, 7.0, 0.38, 6.7], "250 to 300": [7.1, 0.256, 6.5, 0.36, 9.7], "300 to 350": [7.3, 0.279, 6.9, 0.34, 14.7], "350 to 400": [6.9, 0.301, 6.6, 0.33, 12.3], "400 to 450": [6.3, 0.282, 5.3, 0.3, 8.4], "450 to 500": [5.5, 0.265, 4.0, 0.25, 6.9], "500 to 550": [5.1, 0.264, 3.4, 0.24, 7.2], "550 to 600": [4.7, 0.282, 3.0, 0.22, 7.6], "600 to 650": [3.9, 0.276, 2.2, 0.22, 6.4], "650 to 700": [3.2, 0.263, 1.6, 0.23, 4.4], "700 to 750": [2.5, 0.255, 1.0, 0.18, 2.8], "750 to 800": [2.0, 0.162, 0.5, 0.13, 1.7], "800 to 850": [2.2, 0.11, 0.3, 0.12, 1.3], "850 to 900": [1.1, 0.037, 0.0, 0.07, 0.6], "900 to 950": [0.4, 0.034, 0.0, 0.04, 0.5]}}, "dielectric_response": {"method": "Perturbation theory in r²SCAN+rVV10 by our DFT code, on a shifted 2×2×2 mesh, with the ions' part from the harmonic modes at Γ. One soft mode can dominate that part in a cell, so these are medians over every cell.", "known_error": "These weren't themselves checked against measurements. In 356 oxide cells both constants were a median 2% above those of a method in VASP, whose static constant erred by about 25% against measured oxides. That one was 1.6 to 1.8 times too high for five of nine films with much La or Zr, and only 0.4 to 0.6 of the four highest measured constants, those of Nb₂O₅, SrTa₂O₆, LaLuO₃ and a bismuth borate.", "electronic_dielectric_constant": 4.24, "static_dielectric_constant": 21.5, "mean_born_charges_e": {"Hf": 4.96, "La": 4.31, "O": -2.49, "Ta": 5.7}}, "run_times": ["r²SCAN+rVV10 relaxation, perturbation theory with a field and Allen–Feldman sums in our DFT code, 6 runs (99 to 100 atoms): 586 to 789 s each on 16 vCPUs (AMD EPYC)."]}